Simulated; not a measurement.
{"formula": "Y2Zr3Sn4", "space_group": "P2_1/c", "property": "relaxed structure and formation energy", "method": {"name": "r²SCAN", "program": "dft", "known_error": "On alloys and other crystals with few anions or none in our tests, it missed measured formation enthalpies by 0.05 eV per atom and volumes by 1.5% on average. Its competing phases and elements may have used any of our builds. Put on one zero, their energies agreed within 0.13 meV per atom in nine of ten, but about one magnetic run in fifty ended in another state."}, "notes": ["A learned potential took the relaxation's first steps, and DFT finished it. No distortion of lower symmetry was looked for, except any that an order of spins or orbitals brings, so the crystal may be unstable against one.", "The values with spin–orbit coupling rest on a further run, with no atom moved. All the others leave it out.", "The hull is built from a list of measured and predicted phases of these elements, in the same method. Most of those were relaxed by a learned potential and then loosely by DFT, which in a few left the potential's cell as it was.", "In our tests the cohesive energies of 22 transition metals missed by 0.4 eV per atom on average, and a compound carries its elements' errors in proportion.", "The states at the Fermi level are averaged over about 0.1 eV.", "A label such as Zr1 counts that element's sites, in the structure's order.", "The formation energy is relative to hcp Y (ferromagnetic in r²SCAN, unlike the real metal; the moments lower that metal by about 40 meV per Y atom), ω-Zr (lower in r²SCAN than its usual form) and grey Sn.", "Our list of phases has no other structure of this formula, so none was compared.", "r²SCAN puts grey tin, the reference for Sn, about 0.1 eV per atom too far below white tin, the metal (against the real difference in Mehl et al., arXiv:2010.07168). So a metal's formation energy can be about 0.1 eV too high for each Sn atom, as our fit to measured intermetallics also finds, with a wide scatter. That changes its energy above the hull only where elemental Sn is a competing phase.", "This is the lowest state found from six collinear starts."], "structure": {"cell": {"a": 7.871, "b": 7.862, "c": 7.672, "beta": 110.36}, "sites": [["Y", "4e", 0.3141, 0.1705, 0.4426], ["Zr", "2a", 0, 0, 0], ["Zr", "4e", 0.246, 0.6746, 0.2537], ["Sn", "4e", 0.015, 0.1362, 0.6403], ["Sn", "4e", 0.4165, 0.5355, 0.651]], "relaxed_in": "r²SCAN", "before_relaxation": {"source": "a calculated one from the Alexandria database", "space_group": "P2_1/c", "cell": {"a": 7.889, "b": 7.868, "c": 7.693, "beta": 110.46}, "sites": [["Y", "4e", 0.3141, 0.1692, 0.4429], ["Zr", "2a", 0, 0, 0], ["Zr", "4e", 0.2463, 0.6753, 0.2539], ["Sn", "4e", 0.0159, 0.1363, 0.6409], ["Sn", "4e", 0.4168, 0.5351, 0.6508]]}}, "values": {"formation_energy_eV_per_atom": -0.766, "energy_above_hull_meV_per_atom": 0, "cohesive_energy_eV_per_atom": 5.03, "band_gap_eV": 0.0, "states_at_fermi_level_per_eV_per_atom": 0.65, "unenhanced_sommerfeld_coefficient_mJ_per_K2_per_mol_of_atoms": 1.53, "density_g_per_cm3": 6.91, "volume_Å3_per_atom": 24.73, "magnetic_order": "none", "formation_energy_with_spin_orbit_eV_per_atom": -0.768, "band_gap_with_spin_orbit_eV": 0.0, "states_at_fermi_level_with_spin_orbit_per_eV_per_atom": 0.65, "dimensions_of_bonding": 3, "is_polar": false, "nearest_neighbours_Å": {"Zr–Sn": 2.87, "Y–Sn": 3.07}, "neighbours": {"Y": "7 Sn at 3.07 to 3.43 Å, 4 Zr at 3.65 to 3.77 Å and 1 Y at 3.84 Å", "Zr1": "6 Sn (2 at 3.00, 2 at 3.04 and 2 at 3.09 Å), 4 Zr (2 at 3.39 and 2 at 3.43 Å) and 4 Y (2 at 3.69 and 2 at 3.71 Å)", "Zr2": "6 Sn at 2.87 to 3.07 Å, 2 Zr at 3.39 and 3.43 Å and 2 Y at 3.65 and 3.77 Å", "Sn1": "5 Zr at 2.87 to 3.04 Å, 1 Sn at 2.99 Å and 3 Y (1 at 3.07, 1 at 3.22 and 1 at 3.43 Å)", "Sn2": "4 Zr at 2.89 to 3.09 Å, 1 Sn at 3.09 Å and 4 Y at 3.09 to 3.38 Å"}, "lowest_mixture_of_other_formulas": [{"formula": "Zr5Sn4", "space_group": "P6_3/mcm", "share_of_atoms": 0.6, "formation_energy_eV_per_atom": -0.65, "structure_is_from": "the Materials Project"}, {"formula": "Y5Sn4", "space_group": "Pnma", "share_of_atoms": 0.4, "formation_energy_eV_per_atom": -0.891, "structure_is_from": "the Materials Project"}], "energy_above_that_mixture_meV_per_atom": -20}, "notes_on_the_results": {"notes": ["The relaxed crystal is itself among the listed phases, one from Alexandria."]}, "run_times": {"relaxation_and_ground_state": ["The learned potential PET-MAD, first guess at the structure, which DFT may not use (18 atoms): 10 s on 4 vCPUs (AMD EPYC).", "r²SCAN single point (18 atoms, 3×3×3 k-mesh, spin-polarised): 47 s on 4 vCPUs (AMD EPYC).", "r²SCAN single point, 11 runs: from 8 s (18 atoms, 80 k-points, light settings) to 98 s (18 atoms, 192 k-points, spin-polarised) on 16 vCPUs, summing to 6.7 min.", "r²SCAN relaxation, 2 runs (18 atoms, 90 k-points, spin-polarised, 7 steps): 2.1 to 2.3 min each on 16 vCPUs (AMD EPYC).", "r²SCAN single point with band energies (18 atoms, 96 k-points, bands at 184 k-points): 35 s on 16 vCPUs (AMD EPYC).", "r²SCAN single point with density of states (18 atoms, 40 k-points, 320-point k-mesh for the density of states): 21 s on 16 vCPUs (AMD EPYC).", "r²SCAN+SOC single point with density of states (18 atoms, 40 k-points, 320-point k-mesh for the density of states): 72 s on 16 vCPUs (AMD EPYC).", "Together these used 3.6 vCPU-hours."]}}